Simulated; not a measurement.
{"formula": "LaCr4C4", "space_group": "I4/m", "property": "Bader charges", "method": {"name": "r²SCAN, with Bader's analysis of the density", "program": "our DFT code", "known_error": "In our tests on over 100 crystals, our DFT code's and VASP's mean charges of an element differed by 0.01 e in the median, and by about 0.3 e at most, in perchlorates, where our DFT code's match a calculation with all the electrons."}, "notes": ["A Bader charge is not an oxidation state: in a salt it's usually smaller, and in an alloy it also counts how the atoms share the space.", "Our own script averages the atoms' charges, and gives any maximum of the density on a bond between two like atoms of a non-metal or metalloid to those atoms.", "Electrons between the atoms, as in an electride, count as an atom's unless the density has a maximum there.", "The remaining notes are on the crystal's structure and ground state.", "r²SCAN puts the magnetic metals Cr, Fe and Co too low in energy beside many of their compounds, so one that has been made can seem unstable, most of all where that element is among its competing phases.", "r²SCAN can give a metal moments that are too large, or that the real one lacks, and can choose the wrong order."], "caution": "The crystal's structure or ground state is in some doubt; see the notes after the results.", "values": {"mean_charges_e": {"La": 1.6, "Cr": 1.18, "C": -1.58}, "mean_basin_volumes_Å3": {"La": 17.6, "Cr": 9.5, "C": 12.1}}, "structure": {"cell": {"a": 7.914, "c": 3.321}, "sites": [["La", "2a", 0, 0, 0], ["Cr", "8h", 0.1783, 0.3649, 0], ["C", "8h", 0.2435, 0.6006, 0]], "relaxed_in": "r²SCAN", "starting_structure": "a calculated one from the Open Quantum Materials Database"}, "ground_state": {"method": "r²SCAN", "program": "our DFT code", "energy_above_hull_meV_per_atom": 26, "magnetic_order": "antiferromagnetic"}, "notes_on_the_results": {"notes": ["The remaining notes are on the crystal's structure and ground state.", "In its magnetic order, a distortion strains the crystal by up to 1.0% and shifts atoms by up to 0.04 Å, which is averaged out in the structure that is given."]}, "run_times": {"this_property": ["Our DFT code, r²SCAN single point with Bader charges (18 atoms, 648 k-points, spin-polarised): 2.0 min on 16 vCPUs (AMD EPYC)."]}}